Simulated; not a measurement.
{"title": "NH₂(g) + H* → NH₃(g), at a surface In atom on H-covered InN(0001)", "sort": "abstraction by a radical", "process": "epitaxy on InN from the vapour, or its doping, pretreatment or contamination", "equation": "NH₂(g) + H* → NH₃(g)", "surface": "H-covered InN(0001): the face that ends in In. Three top atoms in four bear H. The site is a surface In atom. In the equation, * marks a group on the surface.", "molecules": ["the amino radical"], "series": [{"series": "abstraction by a radical, as the crystal changes (reaction: NH₂(g) + H* → NH₃(g); face: (0001); cover of the other sites: H)", "what_changes": "the crystal", "here": "InN, at a surface In atom, with one top atom in four uncovered"}, {"series": "abstraction by a radical, as the reaction changes (crystal: InN; face: (0001); cover of the other sites: H; at a surface In atom, with one top atom in four uncovered)", "what_changes": "the reaction", "here": "NH₂(g) + H* → NH₃(g)"}, {"series": "abstraction by a radical, as the face changes (reaction: NH₂(g) + H* → NH₃(g); crystal: InN; cover of the other sites: H)", "what_changes": "the face", "here": "(0001), at a surface In atom, with one top atom in four uncovered"}], "method": {"slab": "The slab has 8 atomic layers, and was built at the bulk's r²SCAN+rVV10 lattice constants. Its lowest two layers are held, as is the underside's ending of H on three dangling bonds in four and BF₃ on the fourth. The top's reconstruction and cover were chosen, and weren't tested against others. For this record DFT relaxed all but the 45 held atoms of the slab's 126 (In₄₈B₃N₄₈H₁₈F₉), in a periodic cell of 12.25 by 12.25 Å at 120° (1.30 nm²) that is 30 Å high.", "dft": "Plane-wave PAW DFT in our DFT code, with a cutoff of 570 eV (around which the plane waves fade out), a 2×2 mesh of k-points shifted from Γ by 0.5 and 0.5 of a step, Gaussian smearing of 0.02 eV and a dipole correction. Each gas is one molecule in a box, at the same cutoff. Structures were converged on r²SCAN+rVV10's own forces, to 0.03 eV/Å unless a doubt says otherwise, by our optimiser, in which a learned potential only chooses the next point. Each energy is then a single point with a search for lower electronic states, magnetic ones included. The values in HSE06-D3(BJ), rev-vdW-DF2 and RPBE are such single points on r²SCAN+rVV10's structures, and not those methods' own minima or saddles. RPBE has no dispersion term, so can put a state that dispersion binds, as it does a large adsorbed molecule, far too high.", "search": "Paths were searched with the potential PET-MAD (PET-MAD-S 1.6, learned from r²SCAN without spin), with D3(BJ) added. From 1 choice of reacting atoms it relaxed 80 poses with the bonds half made, tried to climb from 16 of them to saddles, and drove the bonds from 10 other starts, and found 10 paths, repeats included. One of the lowest paths was then tried in DFT. A lower path, or another reaction altogether, may exist. Any barrier between the gas and the path's start wasn't searched for in DFT.", "zero_point_terms": "They are harmonic, from the vibrations of 8 atoms at and around the reacting bonds, with all the others held. Each is for r²SCAN+rVV10's own states, and needn't suit a method whose value is between others.", "warnings": "The optimiser's points go through the program's interface for dynamics, which can warn of a trajectory's energy whenever the search jumps to an unrelated structure. A real change of electronic state at a given structure shows against its single point, and is then listed as a doubt."}, "known_errors": ["This sort of step missed our check against measurements. Against 3 measured activation energies for an H atom to take hydrogen from silicon or diamond, with zero-point terms added and the lowest of our mechanisms for each, r²SCAN+rVV10 was off by 0.15 eV on average (131% of their mean size), and too low in each. Most of that error is diamond's, as silicon has almost no barrier.", "In 94 random steps of this kind, a second search with two to four times the tries found a path more than 0.1 eV lower, or one with no barrier, in 6, where barriers averaged 1.0 eV. Six slower ones hadn't ended, and neither search can find a mechanism that wasn't among its routes.", "On our structures, mostly of non-metals, VASP's single points repeated 133 of r²SCAN+rVV10's barriers to 0.008 eV on average (1% of their mean size), and 159 reaction energies to 0.012 eV (1%). A finer k-mesh moved such values by under 0.01 eV on average (under 1%), and by 0.17 eV at most.", "Energies are electronic ones, extrapolated to no smearing, with no zero-point, thermal or entropy terms and no spin–orbit coupling. They hold for this slab and coverage, and the slab's size wasn't varied for this case."], "doubts": ["Some of these results are doubtful; see the notes after them."], "reacting_bonds": {"site_and_mechanism": "the radical bonds to the H atom", "bonds_to_form": ["N127–H125"], "bonds_to_break": ["In6–H125"]}, "outcome": "No barrier was found along this path. DFT followed it downhill to the reacted state. It starts 0.07 eV below the reactants apart, with the gas's nearest atom 2.9 Å from one of the surface's. The path's largest rise is from the path's end to the products apart.", "values": [{"quantity": "barrier from the path's start to its end", "definition": "No saddle was found, in r²SCAN+rVV10. The other methods didn't test that.", "eV": {"r²SCAN+rVV10": 0.0}}, {"quantity": "largest rise", "definition": "Each method's own largest rise from one state to a later one, between the reactants and the products, among the states that it calculated. In r²SCAN+rVV10 it's from the path's end to the products apart.", "eV": {"r²SCAN+rVV10": 1.51, "HSE06-D3(BJ)": 1.52, "rev-vdW-DF2": 1.32, "RPBE": 0.88}, "agreement": "The slab's 3 methods with dispersion span 0.20 eV, or 13% of r²SCAN+rVV10's value.", "zero_point_term_to_add_eV": {"r²SCAN+rVV10": -0.12}}, {"quantity": "reaction energy", "definition": "The energy of the products apart less that of the reactants apart. It's negative where the step releases energy. The surface after was relaxed from this path's end, and may not be in its lowest form.", "eV": {"r²SCAN+rVV10": -2.28, "HSE06-D3(BJ)": -2.34, "rev-vdW-DF2": -2.53, "RPBE": -2.43}, "agreement": "The slab's 3 methods with dispersion agree on the sign, and span 0.25 eV, or 11% of r²SCAN+rVV10's value. RPBE, without dispersion, has the same sign as r²SCAN+rVV10.", "zero_point_term_to_add_eV": {"r²SCAN+rVV10": 0.25}}, {"quantity": "reaction energy before anything leaves", "definition": "The energy of the path's end less that of the reactants apart.", "eV": {"r²SCAN+rVV10": -3.79, "HSE06-D3(BJ)": -3.86, "rev-vdW-DF2": -3.85, "RPBE": -3.31}, "agreement": "The slab's 3 methods with dispersion agree on the sign, and span 0.07 eV, or 2% of r²SCAN+rVV10's value. RPBE, without dispersion, has the same sign as r²SCAN+rVV10.", "zero_point_term_to_add_eV": {"r²SCAN+rVV10": 0.37}}, {"quantity": "desorption energy of what leaves", "definition": "The energy of the products apart less that of the path's end. It includes the surface's relaxation afterwards, and no barrier to it was searched for.", "eV": {"r²SCAN+rVV10": 1.51, "HSE06-D3(BJ)": 1.52, "rev-vdW-DF2": 1.32, "RPBE": 0.88}, "agreement": "The slab's 3 methods with dispersion agree on the sign, and span 0.20 eV, or 13% of r²SCAN+rVV10's value. RPBE, without dispersion, has the same sign as r²SCAN+rVV10.", "zero_point_term_to_add_eV": {"r²SCAN+rVV10": -0.12}}], "notes": ["In HSE06-D3(BJ) the total moment of the path's end and the surface after the step doesn't fit the number of electrons, since levels are partly filled over the k-points. A state with a gap may lie lower in that method."], "states": {"about": "All of these are r²SCAN+rVV10's, unless a key names another method. An atom's number is its place in the cell, and a bonded neighbour is any atom within about 1.3 times the sum of the covalent radii, which at a saddle can be a mere contact. Energies count from the surface before the step, with any arriving gas far away. Stiff vibrations are the harmonic ones above 1300 cm⁻¹, of the atoms around the reacting bonds alone. Atoms' moments are Hirshfeld's. A slab's gap and edges are those of the whole thin slab at its k-points, surface states and underside included, so they aren't the material's own. Those points omit Γ, so they can overstate even the slab's gap, and serve only to compare states. Where a molecule has no bound empty level, its LUMO is a state of its box. The dipole is the whole cell's, and is positive where its positive end is on top.", "in_order": [{"state": "the surface before the step", "is": "a minimum", "lengths_Å": {"In6–H125": 1.73}, "stiff_vibrations_per_cm": [1778], "bonded_neighbours_Å": {"In6": "H125 1.73, N17 2.18, N16 2.20, N20 2.20", "H125": "In6 1.73"}, "bader_charges_e": {"In6": 1.39, "H125": -0.34}, "gap_eV": {"r²SCAN+rVV10": 1.37, "HSE06-D3(BJ)": 1.99}, "band_edges_from_the_vacuum_eV": {"r²SCAN+rVV10": {"highest_filled": -6.63, "lowest_empty": -5.27}, "HSE06-D3(BJ)": {"highest_filled": -7.07, "lowest_empty": -5.08}}, "dipole_e_Å": 0.76}, {"state": "the arriving gas", "is": "a molecule of NH₂", "stiff_vibrations_per_cm": [1535, 3362, 3455], "bonded_neighbours_Å": {"N127": "H128 1.03, H129 1.03"}, "bader_charges_e": {"N127": -0.67}, "moments_muB": {"molecule": 1.0, "N127": 0.9}, "homo_lumo_gap_eV": {"r²SCAN+rVV10": 3.94, "HSE06-D3(BJ)": 5.17}}, {"state": "the path's start", "is": "no minimum, but the point from which DFT's free relaxation began, as the potential's search placed it", "energy_eV": -0.07, "lengths_Å": {"N127–H125": 2.94, "In6–H125": 1.73}}, {"state": "the path's end", "is": "a minimum", "energy_eV": -3.79, "lengths_Å": {"N127–H125": 1.01, "In6–H125": 4.22}, "stiff_vibrations_per_cm": [1637, 1639, 3405, 3499, 3557], "bonded_neighbours_Å": {"In6": "N17 2.10, N20 2.10, N16 2.11", "H125": "N127 1.01", "N127": "H125 1.01, H129 1.02, H128 1.02, In10 2.30"}, "bader_charges_e": {"In6": 1.44, "H125": 0.41, "N127": -1.15}, "gap_eV": {"r²SCAN+rVV10": 0.0, "HSE06-D3(BJ)": 0.0}, "dipole_e_Å": 1.54, "other_bonds_since_the_reactants": "In10–N127 formed"}, {"state": "the surface after the step", "is": "a minimum", "bonded_neighbours_Å": {"In6": "N17 2.09, N16 2.11, N20 2.11"}, "bader_charges_e": {"In6": 1.45}, "gap_eV": {"r²SCAN+rVV10": 0.0, "HSE06-D3(BJ)": 0.0}, "dipole_e_Å": 1.08}, {"state": "the leaving gas", "is": "a molecule of NH₃", "lengths_Å": {"N127–H125": 1.01}, "stiff_vibrations_per_cm": [1669, 1669, 3473, 3592, 3593], "bonded_neighbours_Å": {"H125": "N127 1.01", "N127": "H128 1.01, H129 1.01, H125 1.01"}, "bader_charges_e": {"H125": 0.35, "N127": -1.05}, "homo_lumo_gap_eV": {"r²SCAN+rVV10": 6.23, "HSE06-D3(BJ)": 6.76}}]}, "structures": {"about": "Positions in Å of the reacting groups and the atoms that hold them, with the vacuum along +z. The slab is periodic in its plane, so two bonded atoms may be printed a cell apart. The minima and saddles are r²SCAN+rVV10's.", "the path's start": "In6 4.06 3.53 17.41; In10 4.09 7.07 16.90; N16 5.13 1.80 16.56; N17 2.04 3.53 16.58; N20 5.13 5.27 16.57; H125 4.11 3.51 19.14; N127 5.08 3.81 21.90; H128 5.83 3.12 21.77; H129 4.43 3.32 22.52", "the path's end": "In6 4.06 3.54 16.86; In10 4.07 7.11 17.10; N16 5.15 1.76 16.57; N17 1.99 3.53 16.56; N20 5.13 5.33 16.57; H125 4.18 6.46 19.90; N127 4.09 7.33 19.39; H128 4.87 7.93 19.66; H129 3.23 7.79 19.69"}, "notes_on_the_results": {"doubts": ["In the path's end and the surface after the step the total moment doesn't fit the number of electrons, since levels are partly filled. That is no true spin state of one reacting site."]}, "run_times": ["relaxations with the learned potential PET-MAD and D3(BJ) (126 atoms): 32 s on 8 vCPUs (Intel Xeon).", "search for the step's paths with the learned potential PET-MAD and D3(BJ) (129 atoms): 1,069 s on 16 vCPUs (AMD EPYC).", "r²SCAN+rVV10 relaxation in our DFT code, with the learned potential PET-MAD choosing the steps, 2 runs (125 to 126 atoms): 122 to 313 s each on 16 vCPUs (AMD EPYC).", "r²SCAN+rVV10 single point in our DFT code, with a search for lower electronic states, 4 runs (125 to 129 atoms): 320 to 694 s each on 16 vCPUs (AMD EPYC, Intel Xeon).", "r²SCAN+rVV10 relaxation of a molecule in our DFT code, with the learned potential PET-MAD choosing the steps, 2 runs (3 to 4 atoms): 19 to 26 s each on 8 vCPUs (AMD EPYC).", "r²SCAN+rVV10 single point of a molecule in our DFT code, with a search for lower electronic states, 2 runs (3 to 4 atoms): 17 to 24 s each on 8 vCPUs (AMD EPYC).", "r²SCAN+rVV10 search for saddles and their ends in our DFT code, with the learned potential PET-MAD choosing the steps (129 atoms): 2,318 s on 16 vCPUs (AMD EPYC).", "rev-vdW-DF2 single point of a molecule in our DFT code, with a search for lower electronic states, 2 runs (3 to 4 atoms): 18 to 33 s each on 8 vCPUs (AMD EPYC, AMD EPYC 9755).", "RPBE single point of a molecule in our DFT code, with a search for lower electronic states, 2 runs (3 to 4 atoms): 20 to 25 s each on 8 vCPUs (AMD EPYC 9755, Intel Xeon).", "HSE06-D3(BJ) single point of a molecule in our DFT code, with a search for lower electronic states, 2 runs (3 to 4 atoms): 20 to 22 s each on 8 vCPUs (AMD EPYC, AMD EPYC 9755).", "rev-vdW-DF2 single point in our DFT code, with a search for lower electronic states (126 atoms): 189 s on 16 vCPUs (AMD EPYC).", "RPBE single point in our DFT code, with a search for lower electronic states (126 atoms): 146 s on 16 vCPUs (AMD EPYC).", "HSE06-D3(BJ) single point in our DFT code, with a search for lower electronic states (126 atoms): 2,280 s on 16 vCPUs (Intel Xeon).", "rev-vdW-DF2 single points on 2 structures in our DFT code, with a search for lower electronic states (129 atoms): 554 s on 16 vCPUs (AMD EPYC).", "RPBE single points on 2 structures in our DFT code, with a search for lower electronic states (129 atoms): 460 s on 16 vCPUs (AMD EPYC).", "HSE06-D3(BJ) single points on 2 structures in our DFT code, with a search for lower electronic states (129 atoms): 66 s on one H100.", "r²SCAN+rVV10 force constants by finite differences in our DFT code, 3 runs (125 to 129 atoms): 3,081 to 3,626 s each on 16 vCPUs (Intel Xeon).", "r²SCAN+rVV10 force constants by finite differences in our DFT code, 2 runs (3 to 4 atoms): 131 to 191 s each on 8 vCPUs (AMD EPYC, Intel Xeon)."]}